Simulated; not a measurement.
{"material": "amorphous Ti₀.₈La₀.₂O₁.₉ on monolayer MoS₂", "family": "amorphous insulators on monolayer channels", "design": {"channel": "MoS2", "host": "Ti", "guest": "La", "share": 0.2, "nitrogen": 0}, "what": "one periodic stack of amorphous Ti₀.₈La₀.₂O₁.₉ and monolayer MoS₂, with two interfaces", "formula": "La8Mo12Ti32H8O80S24", "method": "A stack is periodic, with one perfect trigonal prismatic sheet of 12 formula units between the two faces of a film of the insulator. The film was melted and quenched alone by the learned potential PET-MAD, with every mass set to 25 u, and four hydrogens on each face, which extra anions balance (two H₂O in an oxide). Restraints kept it within 21 Å, the anions apart, and each hydrogen on an anion near its face. That potential, with D3's dispersion, laid the sheet on the film and set the stack's height. Then r²SCAN+rVV10 relaxed its atoms for up to about eight steps at Γ, and r²SCAN at one other k-point lined up the sheet and the film's middle by the potentials at their atoms. The insulator's edges are medians over 6 cells of the glass alone, which PET-MAD quenched and r²SCAN relaxed. They are from PBE0 with 1/ε∞ of exact exchange, in one snapshot of PET-MAD's zero-point and 300 K vibrations. The sheet is cut from the 2H crystal, as r²SCAN+rVV10 relaxes that. Its edges are the free sheet's in HSE06, each moved as spin–orbit coupling moves r²SCAN's. The code is our DFT code, but for the crystal, the spin–orbit shifts and the glass's ε∞, which are VASP's.", "check_against_measurements": {"summary": "This method failed its check, against 20 barriers for holes by photoemission on MoS₂ and WS₂ of one or more layers. A change of insulator was 1.31 eV off (root mean square), where 0.5 was allowed and predicting no change gives 1.28. The values were 1.0 eV off, and the worst, one each of TiO₂ and ZnO, 2.5 eV. Three changes of channel on silica were 0.95 eV off, against 0.57. Six conduction edges by internal photoemission were from 0.4 eV too low to 1.4 eV too high. These figures are from before hydrogen was tethered to the anions in the melt. The channel's gap, which the barrier for electrons subtracts, is unchecked, as are the density, the permittivity and the bonds.", "properties": {}}, "caveats": ["The barriers rest on the dipoles of the film's faces, which the potential and the assumed amount of hydrogen set, and the standard errors leave that out. The potential feels no long-range field, and nothing keeps a film unpolarised. So a stack's barriers are for the film's middle, between faces whose own can differ by 2 eV. An insulator that is grown on a sheet may meet it quite differently, and its screening of the sheet's gap isn't included.", "A stack has a gap if r²SCAN gives it over 0.3 eV at its one k-point. The others are averaged in, and the mean is unsound if they are the majority.", "By our own rule, a cell is partly crystallised if its cations' strongest Bragg peak is over half a perfect crystal's. Glassy ones have 0.15 to 0.4 of it, and some lie between.", "The hybrid's gaps of these glasses can miss those of real films by about 2 eV either way. Silica's is 9.9 eV against a measured 8.9 (Afanas'ev and Stesmans, 2000).", "The quick quench leaves defects in some films, such as molecules of water, or silicon with under four anions."], "against_photoemission": "This very pair wasn't compared. In the check's TiO₂ on monolayer MoS₂, the barrier for holes is within 0.1 eV of one group's measured value. In the check's TiO₂ on multilayer MoS₂, the barrier for holes is 2.49 eV above one group's measured value. Those two groups' measurements conflict by about 2.5 eV, once the calculated change with thickness is allowed for. This design may miss by another amount.", "this_stack": {"electron_barrier_ev": 1.257, "hole_barrier_ev": 1.483, "r2scan_gap_at_one_k_point_ev": 2.14}, "mean_of_all_stacks": {"electron_barrier_ev": 1.113, "hole_barrier_ev": 1.63, "percent_with_a_gap": 100.0}, "partly_crystallised": false, "strongest_bragg_peak_of_the_cations": 0.211, "closest_pair_across_without_hydrogen": {"atoms": "S–O", "angstrom": 2.88}, "hydrogens_on_no_anion": 0, "oxygens_with_two_or_more_hydrogens": 1, "quench_ps": 14.4, "structure_from_learned_potential": {"lattice_angstrom": [[11.0, 0.0, 0.0], [-5.5, 9.526, 0.0], [0.0, 0.0, 25.833]], "sites_fractional": [["Mo", 0.1637, 0.6636, 0.0581], ["S", 0.8309, 0.3299, 0.9976], ["S", 0.8302, 0.3282, 0.1178], ["Mo", 0.3309, 0.9962, 0.0574], ["S", 0.9968, 0.6628, 0.9986], ["S", 0.9973, 0.6612, 0.1197], ["Mo", 0.1644, 0.1618, 0.0573], ["S", 0.8322, 0.8293, 0.9978], ["S", 0.8301, 0.8293, 0.118], ["Mo", 0.3325, 0.4957, 0.0571], ["S", 0.9975, 0.1621, 0.9973], ["S", 0.9977, 0.1624, 0.1176], ["Mo", 0.4975, 0.829, 0.0571], ["S", 0.164, 0.497, 0.9983], ["S", 0.1654, 0.4958, 0.1172], ["Mo", 0.4986, 0.3289, 0.0575], ["S", 0.1632, 0.9941, 0.9977], ["S", 0.1649, 0.9966, 0.118], ["Mo", 0.665, 0.6626, 0.0575], ["S", 0.3323, 0.3283, 0.9973], ["S", 0.3316, 0.3293, 0.1172], ["Mo", 0.8309, 0.9953, 0.0575], ["S", 0.4987, 0.6624, 0.9969], ["S", 0.4981, 0.6623, 0.1172], ["Mo", 0.6639, 0.1623, 0.0574], ["S", 0.3299, 0.8292, 0.9972], ["S", 0.3308, 0.8306, 0.1172], ["Mo", 0.8308, 0.4956, 0.0583], ["S", 0.4976, 0.1625, 0.9972], ["S", 0.4977, 0.1625, 0.1175], ["Mo", 0.9973, 0.8286, 0.0586], ["S", 0.6655, 0.496, 0.9976], ["S", 0.6638, 0.496, 0.1179], ["Mo", 0.9966, 0.3281, 0.0576], ["S", 0.6649, 0.9961, 0.9971], ["S", 0.6643, 0.9961, 0.1173], ["O", 0.8159, 0.5235, 0.3303], ["O", 0.5051, 0.4452, 0.7413], ["O", 0.1111, 0.6267, 0.3736], ["Ti", 0.5556, 0.6695, 0.5221], ["O", 0.7865, 0.5845, 0.7696], ["Ti", 0.79, 0.7303, 0.7371], ["O", 0.142, 0.1577, 0.6329], ["La", 0.0118, 0.5301, 0.2947], ["Ti", 0.8742, 0.8926, 0.3906], ["O", 0.3666, 0.6668, 0.7631], ["O", 0.8775, 0.3584, 0.6042], ["Ti", 0.0769, 0.0014, 0.679], ["O", 0.0189, 0.8554, 0.4034], ["O", 0.76, 0.2108, 0.6886], ["O", 0.4943, 0.7942, 0.3767], ["Ti", 0.2896, 0.6252, 0.6137], ["Ti", 0.328, 0.8061, 0.7468], ["La", 0.2711, 0.4039, 0.4663], ["Ti", 0.5293, 0.6463, 0.3788], ["La", 0.6905, 0.3847, 0.7051], ["O", 0.879, 0.8746, 0.7873], ["O", 0.9654, 0.8046, 0.703], ["Ti", 0.3762, 0.0578, 0.6455], ["Ti", 0.7084, 0.4821, 0.4955], ["O", 0.975, 0.6507, 0.6126], ["Ti", 0.383, 0.2489, 0.3617], ["O", 0.5864, 0.2704, 0.5191], ["O", 0.4852, 0.6302, 0.3013], ["La", 0.4146, 0.3627, 0.599], ["O", 0.2284, 0.0498, 0.3434], ["O", 0.3368, 0.2456, 0.427], ["O", 0.735, 0.1118, 0.5571], ["O", 0.4259, 0.5811, 0.6558], ["O", 0.2572, 0.624, 0.2861], ["O", 0.1793, 0.0703, 0.7391], ["O", 0.854, 0.9163, 0.4583], ["O", 0.8399, 0.4473, 0.5247], ["O", 0.0073, 0.6962, 0.8406], ["O", 0.3863, 0.5706, 0.5498], ["O", 0.4168, 0.9408, 0.5183], ["O", 0.6748, 0.7329, 0.585], ["O", 0.4203, 0.2152, 0.6848], ["Ti", 0.4211, 0.555, 0.7284], ["O", 0.6938, 0.382, 0.4307], ["Ti", 0.0661, 0.6991, 0.6777], ["O", 0.3627, 0.9292, 0.7976], ["O", 0.6261, 0.8746, 0.514], ["O", 0.1345, 0.7375, 0.7541], ["O", 0.8386, 0.6873, 0.5325], ["Ti", 0.6131, 0.7559, 0.6486], ["O", 0.6385, 0.3748, 0.6161], ["O", 0.3152, 0.2471, 0.8127], ["O", 0.2436, 0.2571, 0.5357], ["O", 0.9704, 0.9107, 0.6096], ["O", 0.8043, 0.6266, 0.4433], ["O", 0.7018, 0.949, 0.6578], ["O", 0.8956, 0.4033, 0.8052], ["O", 0.4528, 0.9523, 0.6997], ["La", 0.1489, 0.9268, 0.8176], ["O", 0.7256, 0.7251, 0.3675], ["Ti", 0.2487, 0.7793, 0.4951], ["Ti", 0.8552, 0.7271, 0.6037], ["O", 0.0576, 0.6886, 0.4819], ["O", 0.8989, 0.0377, 0.3516], ["Ti", 0.8046, 0.04, 0.4997], ["O", 0.062, 0.4239, 0.5118], ["O", 0.0668, 0.7846, 0.2983], ["O", 0.2887, 0.661, 0.461], ["Ti", 0.3292, 0.2669, 0.743], ["O", 0.0128, 0.1938, 0.8104], ["Ti", 0.1718, 0.8812, 0.3591], ["Ti", 0.9849, 0.2364, 0.352], ["O", 0.53, 0.463, 0.37], ["Ti", 0.1647, 0.2281, 0.8528], ["O", 0.499, 0.1778, 0.3629], ["Ti", 0.4518, 0.7807, 0.2851], ["Ti", 0.8926, 0.0432, 0.7723], ["O", 0.343, 0.8702, 0.3269], ["O", 0.9462, 0.0584, 0.7045], ["Ti", 0.2913, 0.473, 0.3104], ["Ti", 0.9656, 0.7906, 0.4798], ["O", 0.2345, 0.6918, 0.6702], ["Ti", 0.1285, 0.0822, 0.5603], ["O", 0.544, 0.0916, 0.6095], ["Ti", 0.6473, 0.0378, 0.7081], ["O", 0.2123, 0.3794, 0.8923], ["O", 0.1163, 0.0644, 0.879], ["O", 0.7751, 0.1459, 0.4553], ["O", 0.8794, 0.3149, 0.3537], ["O", 0.2875, 0.8734, 0.423], ["O", 0.7316, 0.657, 0.6633], ["Ti", 0.9583, 0.586, 0.7869], ["La", 0.5352, 0.1292, 0.4432], ["O", 0.2085, 0.6849, 0.5618], ["O", 0.5209, 0.6271, 0.4515], ["La", 0.9348, 0.1902, 0.6278], ["O", 0.0669, 0.2995, 0.4134], ["Ti", 0.6911, 0.2754, 0.5754], ["Ti", 0.2999, 0.7167, 0.3914], ["O", 0.6175, 0.7299, 0.7249], ["O", 0.6215, 0.9437, 0.2889], ["O", 0.1037, 0.9419, 0.5133], ["O", 0.9406, 0.5361, 0.7074], ["O", 0.7177, 0.0178, 0.7698], ["O", 0.314, 0.531, 0.3795], ["O", 0.3175, 0.1078, 0.5887], ["Ti", 0.7165, 0.5284, 0.3805], ["Ti", 0.0185, 0.5007, 0.5635], ["O", 0.479, 0.8013, 0.6069], ["Ti", 0.5485, 0.9539, 0.565], ["O", 0.9654, 0.0989, 0.5423], ["O", 0.2563, 0.3748, 0.7254], ["O", 0.5658, 0.4976, 0.5264], ["O", 0.4445, 0.7946, 0.2154], ["O", 0.1988, 0.9172, 0.6622], ["O", 0.315, 0.3238, 0.3094], ["O", 0.0919, 0.3556, 0.2989], ["O", 0.1378, 0.4528, 0.6108], ["La", 0.9414, 0.4237, 0.4374], ["O", 0.5807, 0.1698, 0.771], ["H", 0.69, 0.9794, 0.3163], ["H", 0.5261, 0.8702, 0.199], ["H", 0.4189, 0.9654, 0.3344], ["H", 0.0778, 0.85, 0.2715], ["H", 0.9419, 0.3483, 0.8076], ["H", 0.6507, 0.1907, 0.7975], ["H", 0.1962, 0.4269, 0.9205], ["H", 0.4935, 0.0816, 0.7835]]}, "structure_after_r2scan": {"lattice_angstrom": [[11.0, 0.0, 0.0], [-5.5, 9.526, 0.0], [0.0, 0.0, 25.833]], "sites_fractional": [["Mo", 0.1407, 0.659, 0.0653], ["S", 0.8078, 0.3254, 0.0056], ["S", 0.8079, 0.3256, 0.1266], ["Mo", 0.3074, 0.9923, 0.0653], ["S", 0.9736, 0.6588, 0.0053], ["S", 0.9749, 0.6589, 0.1264], ["Mo", 0.1412, 0.159, 0.0661], ["S", 0.808, 0.8258, 0.0054], ["S", 0.8078, 0.8255, 0.1263], ["Mo", 0.3084, 0.4921, 0.0661], ["S", 0.9748, 0.1589, 0.0054], ["S", 0.9745, 0.1585, 0.1266], ["Mo", 0.4735, 0.8249, 0.0655], ["S", 0.141, 0.4912, 0.0056], ["S", 0.141, 0.4928, 0.1263], ["Mo", 0.4749, 0.3257, 0.0662], ["S", 0.1405, 0.9926, 0.0053], ["S", 0.1415, 0.9921, 0.1264], ["Mo", 0.6411, 0.6589, 0.0657], ["S", 0.3087, 0.3253, 0.0059], ["S", 0.3081, 0.3256, 0.1267], ["Mo", 0.8081, 0.9922, 0.0659], ["S", 0.4742, 0.6583, 0.0052], ["S", 0.4749, 0.659, 0.1262], ["Mo", 0.641, 0.1589, 0.066], ["S", 0.3073, 0.8255, 0.0047], ["S", 0.3059, 0.8256, 0.1251], ["Mo", 0.8078, 0.4922, 0.066], ["S", 0.4752, 0.1597, 0.0054], ["S", 0.4738, 0.1579, 0.1264], ["Mo", 0.9745, 0.8257, 0.0659], ["S", 0.6413, 0.492, 0.0055], ["S", 0.6413, 0.4927, 0.1266], ["Mo", 0.9742, 0.3248, 0.0661], ["S", 0.6412, 0.9923, 0.0055], ["S", 0.6407, 0.9917, 0.1259], ["O", 0.8195, 0.5122, 0.3312], ["O", 0.5123, 0.4467, 0.7395], ["O", 0.0981, 0.6018, 0.3783], ["Ti", 0.5636, 0.6712, 0.5202], ["O", 0.7945, 0.59, 0.7674], ["Ti", 0.7976, 0.7345, 0.734], ["O", 0.1527, 0.159, 0.629], ["La", 0.0157, 0.5256, 0.2949], ["Ti", 0.8808, 0.8911, 0.3886], ["O", 0.3732, 0.6683, 0.7605], ["O", 0.8919, 0.363, 0.5996], ["Ti", 0.0862, 0.0038, 0.6761], ["O", 0.0247, 0.8527, 0.4008], ["O", 0.7642, 0.2111, 0.6836], ["O", 0.4952, 0.7882, 0.372], ["Ti", 0.2967, 0.6225, 0.6099], ["Ti", 0.3364, 0.8093, 0.7453], ["La", 0.2713, 0.4074, 0.4644], ["Ti", 0.5347, 0.6453, 0.3778], ["La", 0.6987, 0.3854, 0.7056], ["O", 0.8874, 0.8795, 0.7843], ["O", 0.9722, 0.808, 0.6999], ["Ti", 0.3857, 0.0577, 0.6441], ["Ti", 0.7177, 0.4845, 0.4939], ["O", 0.9851, 0.6543, 0.6098], ["Ti", 0.3892, 0.2537, 0.355], ["O", 0.5893, 0.2749, 0.5218], ["O", 0.4902, 0.6358, 0.2942], ["La", 0.4265, 0.358, 0.5953], ["O", 0.2225, 0.0591, 0.3392], ["O", 0.3444, 0.2448, 0.4225], ["O", 0.7425, 0.1098, 0.555], ["O", 0.4343, 0.5799, 0.6529], ["O", 0.2689, 0.6457, 0.3051], ["O", 0.1887, 0.0737, 0.7366], ["O", 0.8606, 0.9096, 0.4569], ["O", 0.8454, 0.4403, 0.5208], ["O", 0.0147, 0.7016, 0.8377], ["O", 0.3929, 0.5685, 0.5466], ["O", 0.4209, 0.9389, 0.5141], ["O", 0.6858, 0.7355, 0.5815], ["O", 0.4283, 0.2165, 0.6821], ["Ti", 0.4277, 0.5564, 0.7257], ["O", 0.6813, 0.3769, 0.4303], ["Ti", 0.0773, 0.7025, 0.6741], ["O", 0.3728, 0.9317, 0.7963], ["O", 0.6307, 0.8728, 0.5108], ["O", 0.1436, 0.7432, 0.7514], ["O", 0.8481, 0.6872, 0.5297], ["Ti", 0.6204, 0.7542, 0.6454], ["O", 0.6526, 0.3762, 0.6165], ["O", 0.3191, 0.2507, 0.8118], ["O", 0.2592, 0.2522, 0.5299], ["O", 0.9848, 0.9116, 0.6063], ["O", 0.819, 0.6226, 0.4404], ["O", 0.7143, 0.9484, 0.6545], ["O", 0.9008, 0.4068, 0.8011], ["O", 0.4618, 0.9531, 0.6979], ["La", 0.1601, 0.9327, 0.8161], ["O", 0.7314, 0.7218, 0.366], ["Ti", 0.2577, 0.7741, 0.4884], ["Ti", 0.8645, 0.7285, 0.6009], ["O", 0.0627, 0.6793, 0.4837], ["O", 0.9144, 0.0365, 0.3484], ["Ti", 0.8144, 0.036, 0.4982], ["O", 0.0713, 0.4223, 0.5053], ["O", 0.0763, 0.7834, 0.2966], ["O", 0.2997, 0.6603, 0.4539], ["Ti", 0.3377, 0.2702, 0.7419], ["O", 0.0219, 0.196, 0.8085], ["Ti", 0.1788, 0.8936, 0.3553], ["Ti", 0.9997, 0.2344, 0.344], ["O", 0.5349, 0.4621, 0.364], ["Ti", 0.1699, 0.2298, 0.8527], ["O", 0.4934, 0.1736, 0.3608], ["Ti", 0.4642, 0.7957, 0.2894], ["Ti", 0.9029, 0.048, 0.7689], ["O", 0.3542, 0.8904, 0.3268], ["O", 0.9581, 0.0646, 0.7013], ["Ti", 0.3093, 0.4763, 0.3062], ["Ti", 0.9773, 0.7864, 0.4772], ["O", 0.241, 0.6902, 0.6665], ["Ti", 0.1387, 0.0803, 0.5566], ["O", 0.5513, 0.0886, 0.6074], ["Ti", 0.6571, 0.036, 0.7027], ["O", 0.2101, 0.3793, 0.8938], ["O", 0.1227, 0.0664, 0.8783], ["O", 0.8018, 0.1466, 0.4538], ["O", 0.8827, 0.2991, 0.3452], ["O", 0.2777, 0.8665, 0.4196], ["O", 0.7389, 0.6598, 0.6603], ["Ti", 0.967, 0.5922, 0.7837], ["La", 0.476, 0.1365, 0.45], ["O", 0.2191, 0.6813, 0.5574], ["O", 0.5309, 0.6257, 0.4489], ["La", 0.9484, 0.1955, 0.6239], ["O", 0.0785, 0.3015, 0.4051], ["Ti", 0.7035, 0.2762, 0.575], ["Ti", 0.2907, 0.7061, 0.3815], ["O", 0.6235, 0.7312, 0.7219], ["O", 0.6333, 0.9593, 0.2919], ["O", 0.1178, 0.9436, 0.5079], ["O", 0.9483, 0.5415, 0.7055], ["O", 0.7278, 0.0235, 0.7652], ["O", 0.3272, 0.5191, 0.3763], ["O", 0.3247, 0.1021, 0.5862], ["Ti", 0.7198, 0.5259, 0.3793], ["Ti", 0.0302, 0.504, 0.5559], ["O", 0.4885, 0.8011, 0.6035], ["Ti", 0.5549, 0.9534, 0.5609], ["O", 0.9783, 0.1001, 0.5399], ["O", 0.2638, 0.3769, 0.7236], ["O", 0.5774, 0.5019, 0.5249], ["O", 0.4283, 0.8096, 0.2215], ["O", 0.2078, 0.9174, 0.6616], ["O", 0.3272, 0.3257, 0.2994], ["O", 0.1106, 0.3683, 0.2927], ["O", 0.1465, 0.4504, 0.6059], ["La", 0.9246, 0.3948, 0.4324], ["O", 0.5841, 0.1806, 0.7719], ["H", 0.6885, 0.0034, 0.3224], ["H", 0.4996, 0.8938, 0.2046], ["H", 0.4271, 0.9852, 0.3378], ["H", 0.0953, 0.8424, 0.2665], ["H", 0.9473, 0.3518, 0.8022], ["H", 0.652, 0.1986, 0.799], ["H", 0.1868, 0.4047, 0.9263], ["H", 0.5011, 0.0873, 0.7816]]}, "definitions": "The barrier for holes is the channel's valence edge less the insulator's, and that for electrons is the insulator's conduction edge less the channel's. By our own rule, the glass's valence edge passes over one filled level for every 20 anions, which in oxides usually puts it 0.2 to 0.7 eV under the highest, and with nitrogen can put it further. Its conduction edge passes over up to as many empty levels that are spread over fewer than ten atoms.", "run_times": ["r²SCAN and HSE06 on the channel in our DFT code, 2 runs (3 to 12 atoms): 8 to 30 s each on 16 vCPUs (AMD EPYC, Intel Xeon).", "melt, quench and vibrations of the glass with PET-MAD, 6 runs (116 atoms): 938 to 2,749 s each on 4 vCPUs (AMD EPYC, Intel Xeon).", "r²SCAN relaxation of the glass in our DFT code, 6 runs (116 atoms): 180 to 1,814 s each on 16 vCPUs (AMD EPYC, Intel Xeon).", "levels of the glass in our DFT code, once with HSE06 and twice with dielectric-dependent PBE0, 6 runs (116 atoms): 400 to 1,444 s each on 16 vCPUs (AMD EPYC, Intel Xeon).", "melt and quench of the film with PET-MAD, 16 runs (128 atoms): 2,041 to 2,748 s each on 4 vCPUs (AMD EPYC).", "relaxation of the sheet on the film with PET-MAD and D3, 16 runs (164 atoms): 357 to 690 s each on 4 vCPUs (AMD EPYC).", "r²SCAN+rVV10 relaxation of the stack in our DFT code, 15 runs (164 atoms): 71 to 168 s each on 16 vCPUs (AMD EPYC, Intel Xeon).", "r²SCAN+rVV10 relaxation of the stack in our DFT code, with no result as it stopped with an error, 2 runs: 251 to 254 s each on 16 vCPUs (AMD EPYC)."]}